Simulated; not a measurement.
{"formula": "BaZnGe", "space_group": "P6_3/mmc", "property": "vacancy", "of": {"defect": "Ge vacancy", "charge": 0}, "method": {"name": "r²SCAN supercell, relaxed in a fixed cell", "program": "dft", "known_error": "In 25 pure metals the vacancy's energy was 0.3 eV from the measured one on average and up to 1.1 eV off; no alloy or metallic compound was checked, and of magnetic compounds only two oxides, whose O vacancies were 0.3 and 0.9 eV too high."}, "notes": ["It is in a supercell of 54 atoms that repeats every 9.8 Å.", "Its cell was run without spin, so no moment was looked for.", "In the compound the chemical potential of Ge is at most its element's, and wherever it is lower, the vacancy costs less by as much."], "caution": "Some of these results are doubtful; see the notes after them.", "values": {"formation_energy_with_its_atom_put_in_its_element_eV": 2.31, "the_same_with_no_atom_moved_eV": 2.46, "element_as": "Ge (space group Fd-3m)", "change_of_net_moment_muB": null}, "structure": {"cell": {"a": 4.424, "c": 9.782}, "sites": [["Ba", "2a", 0, 0, 0], ["Zn", "2c", "1/3", "2/3", 0.25], ["Ge", "2d", "1/3", "2/3", 0.75]], "relaxed_in": "r²SCAN", "starting_structure": "a measured one from the Crystallography Open Database"}, "ground_state": {"method": "r²SCAN", "program": "dft", "energy_above_hull_meV_per_atom": 0, "magnetic_order": "none"}, "notes_on_the_results": {"notes": ["The energy with no atom moved is rough, since it adds the gain by relaxing as found on the relaxation's coarser k-points.", "Relaxing moves the nearest atoms: 3 Zn by 0.23 Å outwards.", "The final run's finer k-points lowered the vacancy's energy by 0.11 eV, which is included. A learned potential (PET-OMat) gave DFT its first guess, and found no other low minimum by pushing the atoms around this vacancy."]}, "run_times": {"this_property": ["The learned potential PET-OMat, relaxations of a supercell with a vacancy (53 atoms, 1 defect position): 41 s on 16 vCPUs (AMD EPYC).", "r²SCAN relaxation in a fixed cell, 2 runs (12 k-points, 4 steps): 26 s (53 atoms) and 26 s (54 atoms) on 16 vCPUs (AMD EPYC).", "r²SCAN single point, 3 runs: from 6 s (6 atoms, 108 k-points) to 59 s (53 atoms, 12 k-points) on 4 vCPUs (AMD EPYC), summing to 85 s.", "r²SCAN single point (53 atoms, 150 k-points): 1.8 min on 16 vCPUs (AMD EPYC).", "Together these used 58 vCPU-minutes.", "Its runs, timed or not, include those on the perfect crystal, but not any shared ones behind its element's energy."]}}